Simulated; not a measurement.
{"formula": "Mn15Si26", "space_group": "I-42d", "property": "a calculation that gave no result", "of": "relaxed structure and ground state", "method": {"name": "SCAN", "program": "VASP 6.6.1", "in_general": "The crystal is relaxed with density functional theory in VASP, a plane-wave PAW code, using SCAN, a meta-GGA functional, with spin. DFT starts from a learned potential's guess (PET-MAD or PET-OMat) where that lies near the starting structure, and from the starting structure too where the guess goes far. A few collinear magnetic orders are tried wherever a moment survives, and the relaxation keeps the starting symmetry unless such an order lowers it. All this is at 0 K, for perfectly ordered crystals, without zero-point energy, spin–orbit coupling, a Hubbard U or long-range dispersion forces. VASP gives the energies, forces and stresses, and our own optimiser moves the atoms and the cell, with the stress corrected for the finite cutoff."}, "notes": ["Its times may leave out other runs that it had begun."], "structure": {"relaxed_in": null, "starting_structure": "a measured one from the Crystallography Open Database", "before_relaxation": {"space_group": "I-42d", "cell": {"a": 5.531, "c": 65.311}, "sites": [["Mn", "4a", 0, 0, 0], ["Mn", "8c", 0, 0, 0.0653], ["Mn", "8c", 0, 0, 0.133], ["Mn", "8c", 0, 0, 0.1996], ["Mn", "8c", 0, 0, 0.2669], ["Mn", "8c", 0, 0, 0.3326], ["Mn", "8c", 0, 0, 0.4013], ["Mn", "8c", 0, 0, 0.4644], ["Si", "8d", 0.3479, 0.25, 0.125], ["Si", "16e", 0.1485, 0.6811, 0.2189], ["Si", "16e", 0.1523, 0.2256, 0.8937], ["Si", "16e", 0.1555, 0.7161, 0.4881], ["Si", "16e", 0.1566, 0.1657, 0.432], ["Si", "16e", 0.1591, 0.1878, 0.1652], ["Si", "16e", 0.1642, 0.6833, 0.952]]}}, "notes_on_the_results": {"notes": ["It was stopped before it finished."]}, "run_times": {"this_calculation": ["The learned potential PET-OMat, first guess at the structure, which DFT may not use (82 atoms): 13 s on 4 vCPUs (AMD EPYC).", "VASP, SCAN single point (82 atoms, 25 k-points, spin-polarised, light settings): 4.8 h on 16 vCPUs (Intel Xeon).", "The learned potential PET-OMat, finite-difference Hessian to precondition DFT's relaxation (82 atoms): 18 s on 4 vCPUs (Intel Xeon).", "VASP, SCAN relaxation, unfinished (82 atoms, 49 k-points, spin-polarised): 5.0 h on 32 vCPUs (AMD EPYC).", "Together these used 237 vCPU-hours."]}}